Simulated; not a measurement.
{"formula": "LaAu2Al3", "space_group": "P6/mmm", "property": "optical response and colour of a metal", "method": {"name": "r²SCAN", "program": "dft", "known_error": "In our tests on 21 metals, its reflectance near 633 nm missed the measured one by 4 percentage points in the median, but by 19 to 28 in copper, TiN and AuAl₂, and in an earlier test by 38 in VN."}, "notes": ["The spectrum is that of independent particles, without local fields or spin–orbit coupling. The free electrons' damping isn't calculated, but taken as 0.1 eV. The transitions between bands are smeared by 0.1 eV, and their lifetimes, which would smooth peaks and dips, are left out.", "A reflectance is a flat surface's at normal incidence, and the colour is that of its mirror reflection in daylight. They and ε are means over polarisations. The film is free-standing and has that mean ε, and the sunlight is AM1.5G. The sphere is far smaller than the wavelength, and a value for a range is a mean over photon energy. The dip is the lowest clear local minimum from 390 to 750 nm, and its place is only rough.", "r²SCAN puts the filled d bands of Au too high, so any transitions from them begin too low, in a true metal by some tenths of an eV. r²SCAN misplaces the f levels of La, so the transitions from or to them are unreliable.", "The lowest plasmon is taken as the first energy at which ε₁ rises through zero with an ε₂ under 2, or under 5 if that zero is sharp. The strongest peak of energy loss can lie far higher. Over 8 eV ε₁ often grazes zero, so the plasmon can be many eV wide, and another zero could have counted. Its energy hasn't been tested against measurement."], "values": {"unscreened_plasma_energy_of_free_electrons_eV": 5.51, "least_unscreened_plasma_energy_over_polarisations_eV": 5.25, "polarisation_of_plasmon_and_onset": "none, as they are those of the mean ε", "lowest_plasmon_eV": 12.85, "interband_onset_eV": null, "reflectance_percent": {"450 nm": 58, "550 nm": 63, "633 nm": 57, "650 nm": 58}, "permittivity_at_633_nm": {"ε1": -1.9, "ε2": 20}, "dip_in_reflectance": {"wavelength_nm": 620, "reflectance_percent": 57}, "interband_ε2": {"0.5 eV": 46, "0.75 eV": 44, "1 eV": 30, "1.25 eV": 24, "1.5 eV": 24, "2 eV": 20, "3 eV": 11, "5 eV": 7.1}, "plasmonic_quality_−ε1/ε2_at_633_nm": 0.1, "colour_CIELAB": {"L*": 82, "a*": -6, "b*": 2, "C*": 6}, "sunlight_absorbed_by_an_opaque_piece_percent": 36, "daylight_through_a_10_nm_film_percent": 19, "width_of_hyperbolic_range_eV": 0.0, "absorption_of_a_small_sphere_in_water_um2_per_um3": {"400 to 700 nm": 16, "700 to 1350 nm": 5.2}, "mean_interband_ε2_from_800_to_2500_nm": 33}, "structure": {"cell": {"a": 5.643, "c": 4.28}, "sites": [["La", "1a", 0, 0, 0], ["Au", "2c", "1/3", "2/3", 0], ["Al", "3g", 0.5, 0, 0.5]], "relaxed_in": "r²SCAN", "starting_structure": "a calculated one from the Alexandria database"}, "ground_state": {"method": "r²SCAN", "program": "dft", "energy_above_hull_meV_per_atom": 46, "magnetic_order": "none"}, "notes_on_the_results": {"notes": ["The free electrons' plasma energy is 5.51 eV (5.6 across c and 5.3 along c). With the transitions between bands, the lowest plasmon lies at 12.85 eV, where the mean ε₁ rises through zero and ε₂, with the free electrons' part, is 1.1.", "The mean ε₂ of the transitions between bands is already over 1 at 0.3 eV, the lowest energy that is looked at, so no onset is given. A clear window, in which it stays under 1 just above the plasmon, is looked for only where the plasmon lies under 5 eV.", "At 633 nm, by axis, ε is −6.5 + 19i across c and 7.3 + 22i along c. Depending on the polarisation, it reflects 60% across c and 51% along c, a contrast of 9 points.", "The absorption of a small sphere of it in water has no strong, clear peak between 0.5 and 5 eV, but rises to 75 μm² per μm³ by 5 eV. The sphere's plasmon needs ε₁ near −3.5 and a small ε₂.", "From 1.35 eV to 2.29 eV, ε₁ is negative for one polarisation and positive for another. But to count as hyperbolic it has to be larger in size than ε₂ in both, and no such range is 0.05 eV wide. Within that stretch it comes nearest at 2.17 eV, where ε is −6.8 + 20i across c and 11 + 31i along c.", "The remaining notes are on the crystal's structure and ground state.", "Another structure of this formula, one from Alexandria in space group C2/m, lies 13 meV per atom below the crystal."]}, "run_times": {"this_property": ["r²SCAN single point with independent-particle optics (6 atoms, 640 k-points, 77 bands, k·p interpolation between the k-points): 70 s on 4 vCPUs (Intel Xeon)."]}}